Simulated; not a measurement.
{"formula": "C18H11BF5NO", "space_group": "P-1", "property": "electric field gradients and quadrupole couplings", "method": {"name": "r²SCAN+rVV10", "program": "dft", "known_error": "In our tests on 74 crystals, 83 quadrupole couplings of various elements lay typically 10% from the measured ones, and within 25% four times in five, though small ones can be far off."}, "notes": ["The gradients are for atoms at rest. Vzz is the tensor's principal value of largest size. A coupling is the size of eQVzz/h, for the isotope's tabulated quadrupole moment Q (Stone, IAEA, INDC(NDS)-0833, 2021). A site's number counts its element's sites in the structure's order.", "Our tests had no ²H, and no ¹⁴N in a molecule. Where water or a CH₃, NH₃ or NH₄ group turns, a measured coupling is an average, and can be far smaller.", "The remaining notes are on the crystal's structure and ground state.", "In a crystal of molecules, the gap in r²SCAN+rVV10 was typically 35 to 45% narrower than by G₀W₀ in our tests."], "caution": "Some of these results are doubtful; see the notes after them.", "structure": {"cell": {"a": 7.462, "b": 8.124, "c": 12.635, "alpha": 78.31, "beta": 80.18, "gamma": 76.73}, "sites": [["C", "2i", 0.1313, 0.4799, 0.1171], ["C", "2i", 0.15, 0.5428, 0.2073], ["C", "2i", 0.1693, 0.3033, 0.1151], ["C", "2i", 0.202, 0.8442, 0.6872], ["C", "2i", 0.206, 0.4286, 0.3006], ["C", "2i", 0.2141, 0.9086, 0.7787], ["C", "2i", 0.2258, 0.1895, 0.2052], ["C", "2i", 0.2444, 0.2494, 0.299], ["C", "2i", 0.2581, 0.6047, 0.5833], ["C", "2i", 0.2691, 0.6701, 0.6816], ["C", "2i", 0.28, 0.3754, 0.4817], ["C", "2i", 0.293, 0.799, 0.8659], ["C", "2i", 0.3021, 0.1342, 0.3926], ["C", "2i", 0.2961, 0.4344, 0.5768], ["C", "2i", 0.3026, 0.8674, 0.9657], ["C", "2i", 0.3197, 0.1963, 0.4814], ["C", "2i", 0.3475, 0.5614, 0.7702], ["C", "2i", 0.3591, 0.6255, 0.8617], ["H", "2i", 0.0874, 0.5701, 0.0461], ["H", "2i", 0.1222, 0.6794, 0.2058], ["H", "2i", 0.1382, 0.9288, 0.62], ["H", "2i", 0.1557, 0.2568, 0.0429], ["H", "2i", 0.1606, 0.0436, 0.7819], ["H", "2i", 0.2562, 0.0519, 0.2066], ["H", "2i", 0.3296, -0.0027, 0.392], ["H", "2i", 0.3368, 0.3385, 0.6455], ["H", "2i", 0.3611, 0.1122, 0.555], ["H", "2i", 0.4052, 0.4272, 0.7674], ["H", "2i", 0.4225, 0.5405, 0.9288], ["B", "2i", 0.1956, 0.6874, 0.3919], ["O", "2i", 0.2067, 0.7226, 0.4997], ["N", "2i", 0.2253, 0.488, 0.3927], ["F", "2i", 0.0228, 0.7716, 0.3626], ["F", "2i", 0.1401, 0.8782, 0.0339], ["F", "2i", 0.3341, 0.7518, 0.3168], ["F", "2i", 0.3382, 0.0268, 0.9412], ["F", "2i", 0.4332, 0.7681, 0.0252]], "relaxed_in": "r²SCAN+rVV10", "starting_structure": "a measured one from the Crystallography Open Database"}, "values": {"sites": {"C1": {"Vzz_1e21_V_per_m2": 3.29, "asymmetry": 0.1}, "C2": {"Vzz_1e21_V_per_m2": 2.63, "asymmetry": 0.4}, "C3": {"Vzz_1e21_V_per_m2": 2.96, "asymmetry": 0.14}, "C4": {"Vzz_1e21_V_per_m2": 3.28, "asymmetry": 0.14}, "C5": {"Vzz_1e21_V_per_m2": -2.88, "asymmetry": 0.37}, "C6": {"Vzz_1e21_V_per_m2": 3.01, "asymmetry": 0.15}, "C7": {"Vzz_1e21_V_per_m2": 3.05, "asymmetry": 0.29}, "C8": {"Vzz_1e21_V_per_m2": 2.5, "asymmetry": 0.27}, "C9": {"Vzz_1e21_V_per_m2": -3.64, "asymmetry": 0.41}, "C10": {"Vzz_1e21_V_per_m2": 2.59, "asymmetry": 0.47}, "C11": {"Vzz_1e21_V_per_m2": -3.14, "asymmetry": 0.98}, "C12": {"Vzz_1e21_V_per_m2": -2.0, "asymmetry": 0.79}, "C13": {"Vzz_1e21_V_per_m2": 4.06, "asymmetry": 0.19}, "C14": {"Vzz_1e21_V_per_m2": -0.84, "asymmetry": 0.9}, "C15": {"Vzz_1e21_V_per_m2": -4.16, "asymmetry": 0.02}, "C16": {"Vzz_1e21_V_per_m2": 2.5, "asymmetry": 0.49}, "C17": {"Vzz_1e21_V_per_m2": 3.19, "asymmetry": 0.11}, "C18": {"Vzz_1e21_V_per_m2": 3.0, "asymmetry": 0.15}, "H1": {"Vzz_1e21_V_per_m2": 2.89, "asymmetry": 0.05, "isotope": "2H", "quadrupole_coupling_size_MHz": 0.2, "highest_NQR_line_MHz": 0.152}, "H2": {"Vzz_1e21_V_per_m2": 2.9, "asymmetry": 0.09, "isotope": "2H", "quadrupole_coupling_size_MHz": 0.201, "highest_NQR_line_MHz": 0.155}, "H3": {"Vzz_1e21_V_per_m2": 2.84, "asymmetry": 0.04, "isotope": "2H", "quadrupole_coupling_size_MHz": 0.197, "highest_NQR_line_MHz": 0.149}, "H4": {"Vzz_1e21_V_per_m2": 2.89, "asymmetry": 0.06, "isotope": "2H", "quadrupole_coupling_size_MHz": 0.2, "highest_NQR_line_MHz": 0.153}, "H5": {"Vzz_1e21_V_per_m2": 2.86, "asymmetry": 0.05, "isotope": "2H", "quadrupole_coupling_size_MHz": 0.198, "highest_NQR_line_MHz": 0.151}, "H6": {"Vzz_1e21_V_per_m2": 2.8, "asymmetry": 0.07, "isotope": "2H", "quadrupole_coupling_size_MHz": 0.194, "highest_NQR_line_MHz": 0.148}, "H7": {"Vzz_1e21_V_per_m2": 2.76, "asymmetry": 0.04, "isotope": "2H", "quadrupole_coupling_size_MHz": 0.191, "highest_NQR_line_MHz": 0.145}, "H8": {"Vzz_1e21_V_per_m2": 2.98, "asymmetry": 0.13, "isotope": "2H", "quadrupole_coupling_size_MHz": 0.206, "highest_NQR_line_MHz": 0.161}, "H9": {"Vzz_1e21_V_per_m2": 2.89, "asymmetry": 0.07, "isotope": "2H", "quadrupole_coupling_size_MHz": 0.2, "highest_NQR_line_MHz": 0.153}, "H10": {"Vzz_1e21_V_per_m2": 2.84, "asymmetry": 0.07, "isotope": "2H", "quadrupole_coupling_size_MHz": 0.197, "highest_NQR_line_MHz": 0.151}, "H11": {"Vzz_1e21_V_per_m2": 2.91, "asymmetry": 0.06, "isotope": "2H", "quadrupole_coupling_size_MHz": 0.201, "highest_NQR_line_MHz": 0.154}, "B": {"Vzz_1e21_V_per_m2": -0.119, "asymmetry": 0.75, "Vzz_axis": "at 31° to its shortest bond (to F)", "isotope": "11B", "quadrupole_coupling_size_MHz": 0.117, "highest_NQR_line_MHz": 0.064}, "O": {"Vzz_1e21_V_per_m2": 13.8, "asymmetry": 0.08, "isotope": "17O", "quadrupole_coupling_size_MHz": 8.54, "highest_NQR_line_MHz": 2.56}, "N": {"Vzz_1e21_V_per_m2": 4.04, "asymmetry": 0.16, "isotope": "14N", "quadrupole_coupling_size_MHz": 1.99, "highest_NQR_line_MHz": 1.57}, "F1": {"Vzz_1e21_V_per_m2": 14.9, "asymmetry": 0.06}, "F2": {"Vzz_1e21_V_per_m2": 27.2, "asymmetry": 0.03}, "F3": {"Vzz_1e21_V_per_m2": 14.5, "asymmetry": 0.07}, "F4": {"Vzz_1e21_V_per_m2": 27.2, "asymmetry": 0.05}, "F5": {"Vzz_1e21_V_per_m2": 27.4, "asymmetry": 0.04}}}, "ground_state": {"method": "r²SCAN+rVV10", "program": "dft", "energy_above_hull_meV_per_atom": 236, "magnetic_order": "none"}, "notes_on_the_results": {"notes": ["By Löwdin's projections, B's p orbital along the axis of Vzz holds 0.54 electrons, and the two across it 0.55 each on average. These counts move charge from anions to cations, so they compare only between sites with like neighbours, and to about 0.03 electron. In our tests an imbalance of under 0.2 electron followed the gradient poorly.", "Where the asymmetry is near 1, Vzz's sign and axis say little.", "The remaining notes are on the crystal's structure and ground state.", "Its volume ends 5% smaller than in the measured structure from which it began. The calculation leaves out thermal and zero-point expansion."]}, "run_times": {"this_property": ["r²SCAN+rVV10 single point with electric field gradients (74 atoms, 75 k-points): 63 s on 16 vCPUs (Intel Xeon).", "r²SCAN+rVV10 single point (74 atoms, 75 k-points): 41 s on 16 vCPUs (AMD EPYC).", "Together these used 28 vCPU-minutes."]}}